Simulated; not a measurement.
{"pair": "C–Sb", "atomic_numbers": [6, 51], "series": ["Short-range repulsion between C and another atom", "Short-range repulsion between Sb and another atom"], "about": "The energy of two neutral atoms as they're pushed together, over that of the separate atoms in the same method. It sets how an ion scatters and slows in plasma etching, sputtering and implantation. Each value is that of the lowest electronic state found with the nuclei at rest. A real collision can be too fast to stay in that state, and can eject electrons, and in a solid the neighbours change the last few eV.", "method": "All-electron calculations in PySCF, spin-unrestricted, with scalar relativity (spin-free X2C), Gaussian nuclei, density fitting and no spin–orbit coupling. The basis is Dyall's uncontracted all-electron triple-zeta one, to which we added even-tempered diffuse functions, and d and f functions in its gaps. It has no counterpoise correction. Of the functionals, r²SCAN is the main one, and only ωB97M-V has a term for dispersion.", "search": "At each distance r²SCAN searched the spins and the numbers of filled σ, π, δ and φ orbitals, in the like double-zeta basis, with real orbitals and the symmetry C2v. It moved one electron at a time, tried the neighbouring distances' configurations and orbitals, and tried opposite spins on the two atoms. The other methods ranked up to twelve of its configurations within 2 eV of its lowest, in that basis. Its own lowest few and each of theirs were then run in the triple-zeta basis, where each method gives its lowest. They all start from r²SCAN's orbitals, so they can miss a state that it puts higher or lacks, as where Hartree–Fock would part the two spins further, or slide into another of the same symmetry. No solution's stability was tested, so one may be a saddle point, and too high. For each free atom, up to eight within 2 eV were run in every method. A d-block atom was also run from every high-spin filling of its s and d orbitals, and of their hybrids. Under about 100 eV, Hartree–Fock then made a like search of its own for the pair, and gives the lower of its two results. MP2 and CCSD(T) weren't run on that search's states.", "correlated_methods": "CCSD(T) is unrestricted MP2 in the triple-zeta basis, plus the difference between CCSD(T) and MP2 in the double-zeta one, without its highest empty orbitals. For the pair it's the lowest over the configurations that are lowest in r²SCAN, ωB97M-V or MP2. A run with an amplitude over 0.6 has broken down, and isn't counted, for the pair or for an atom. CCSD(T) also needs the same Hartree–Fock determinant in both bases. So under 100 eV it isn't given where a jump in the difference between their MP2 correlation energies suggests otherwise, as at about 0.2% of points. MP2 and CCSD(T) correlate the outer 29 of the 57 electrons, and are given only at distances where a gap still lies between those and the rest. In MP2 tests of four heavy pairs that freeze shallow shells, that raised the repulsion by up to 4% at 20 to 110 eV, and by up to 16% at a few eV.", "formulas": "ZBL, Kr–C and Molière aren't calculations of this pair. They're the general screened Coulomb formulas that simulators of sputtering and implantation use, with the last two on Firsov's screening length, as in SDTrimSP's manual (Mutzke et al., report IPP 2019-02).", "numerical_checks": "A sample of 89 pairs was searched again, about twice as widely. Atoms with open d shells are the hardest to search, and there is one such atom in 39 of those pairs, and two in 14. Of the sample's 1845 distances, the second search was over 0.05 eV lower at 5 (at worst by 0.08 eV, for Mg–La at 2.2 Å, or 4% of its energy of 2.11 eV), and the first at 4 (at worst by 0.12 eV, for Br–Zr at 2 Å, or 7.1% of its energy of -1.67 eV). At 24 test geometries of 12 pairs, a much finer grid, exact integrals on the same density, and dropping fewer nearly dependent functions each moved r²SCAN's repulsion by at most 0.004 eV, and at most 0.7%.", "lab_check": "This sort of pair hasn't been checked against measurements, which we have only for pairs of noble gases. Pairs of noble gases missed our check against 26 curves of 14 pairs, which were fitted to the scattering of fast beams between 1954 and 1974, and mostly come from one review (Leonas, Sov. Phys. Usp. 15, 266 (1973)). At the middles of those curves, from 0.4 to 78 eV, r²SCAN's closest approach is off by a mean 5.4% (the mark was 5%, the signed mean is +3.7% and the worst 13%), CCSD(T)'s by 5.4% and the ZBL formula's by 9.7%. In its changes between pairs, of a mean 0.61 Å, r²SCAN is off by 21% (the mark was a third), with the right sign in 219 of the 222 over 0.1 Å.", "doubts": ["Some of these results are doubtful; see the notes after them."], "free_atoms_in_r²SCAN": {"C": {"spin": 2, "highest_filled_level_eV": -6.57}, "Sb": {"spin": 3, "highest_filled_level_eV": -5.83}}, "energies_eV": [{"distance_Å": 0.15, "r²SCAN": 10050.2, "LDA": 10039.1, "PBE0": 10048.4, "ωB97M-V": 10050.6, "Hartree–Fock": 10059.9, "MP2": 10053.1, "CCSD(T)": 10054.0, "ZBL": 10164.0, "Kr–C": 9914.1, "Molière": 9516.6}, {"distance_Å": 0.2, "r²SCAN": 5874.8, "LDA": 5864.6, "PBE0": 5873.8, "ωB97M-V": 5875.8, "Hartree–Fock": 5885.5, "MP2": 5878.8, "CCSD(T)": 5879.6, "ZBL": 5836.9, "Kr–C": 5705.5, "Molière": 5525.4}, {"distance_Å": 0.25, "r²SCAN": 3662.7, "LDA": 3653.9, "PBE0": 3661.9, "ωB97M-V": 3663.4, "Hartree–Fock": 3671.5, "MP2": 3665.1, "CCSD(T)": 3665.8, "ZBL": 3640.6, "Kr–C": 3582.3, "Molière": 3533.2}, {"distance_Å": 0.3, "r²SCAN": 2404.9, "LDA": 2397.1, "PBE0": 2404.3, "ωB97M-V": 2405.5, "Hartree–Fock": 2412.5, "MP2": 2406.2, "CCSD(T)": 2406.9, "ZBL": 2400.5, "Kr–C": 2379.5, "Molière": 2411.5}, {"distance_Å": 0.35, "r²SCAN": 1661.9, "LDA": 1654.6, "PBE0": 1661.4, "ωB97M-V": 1662.5, "Hartree–Fock": 1669.0, "MP2": 1662.9, "CCSD(T)": 1663.6, "ZBL": 1649.2, "Kr–C": 1644.5, "Molière": 1723.2}, {"distance_Å": 0.4, "r²SCAN": 1199.2, "LDA": 1192.4, "PBE0": 1198.7, "ωB97M-V": 1199.8, "Hartree–Fock": 1204.7, "MP2": 1200.0, "CCSD(T)": 1200.5, "ZBL": 1169.9, "Kr–C": 1171.2, "Molière": 1272.6}, {"distance_Å": 0.45, "r²SCAN": 886.8, "LDA": 880.8, "PBE0": 886.2, "ωB97M-V": 887.2, "Hartree–Fock": 891.5, "MP2": 887.0, "CCSD(T)": 887.5, "ZBL": 851.7, "Kr–C": 854.3, "Molière": 962.9}, {"distance_Å": 0.5, "r²SCAN": 662.2, "LDA": 656.6, "PBE0": 661.6, "ωB97M-V": 662.5, "Hartree–Fock": 666.8, "MP2": 662.2, "CCSD(T)": 662.8, "ZBL": 633.5, "Kr–C": 635.5, "Molière": 741.9}, {"distance_Å": 0.6, "r²SCAN": 375.8, "LDA": 371.1, "PBE0": 375.3, "ωB97M-V": 376.0, "Hartree–Fock": 380.0, "MP2": 375.5, "CCSD(T)": 376.2, "ZBL": 368.7, "Kr–C": 368.8, "Molière": 457.6}, {"distance_Å": 0.7, "r²SCAN": 221.8, "LDA": 217.8, "PBE0": 221.4, "ωB97M-V": 221.9, "Hartree–Fock": 225.7, "MP2": 221.3, "CCSD(T)": 222.1, "ZBL": 225.9, "Kr–C": 225.0, "Molière": 292.3}, {"distance_Å": 0.8, "r²SCAN": 136.2, "LDA": 132.9, "PBE0": 136.0, "ωB97M-V": 136.5, "Hartree–Fock": 140.4, "MP2": 136.1, "CCSD(T)": 136.8, "ZBL": 143.9, "Kr–C": 142.7, "Molière": 191.2}, {"distance_Å": 0.9, "r²SCAN": 86.47, "LDA": 83.46, "PBE0": 86.29, "ωB97M-V": 86.63, "Hartree–Fock": 90.52, "MP2": 85.98, "CCSD(T)": 86.82, "ZBL": 94.39, "Kr–C": 93.19, "Molière": 127.2}, {"distance_Å": 1.0, "r²SCAN": 55.17, "LDA": 52.43, "PBE0": 55.0, "ωB97M-V": 55.28, "Hartree–Fock": 59.23, "MP2": 54.64, "CCSD(T)": 55.44, "ZBL": 63.41, "Kr–C": 62.3, "Molière": 85.68}, {"distance_Å": 1.1, "r²SCAN": 34.41, "LDA": 31.94, "PBE0": 34.28, "ωB97M-V": 34.52, "Hartree–Fock": 38.32, "MP2": 33.96, "CCSD(T)": 34.64, "ZBL": 43.45, "Kr–C": 42.41, "Molière": 58.33}, {"distance_Å": 1.2, "r²SCAN": 20.31, "LDA": 18.09, "PBE0": 20.22, "ωB97M-V": 20.44, "Hartree–Fock": 24.01, "MP2": 19.99, "CCSD(T)": 20.54, "ZBL": 30.29, "Kr–C": 29.28, "Molière": 40.05}, {"distance_Å": 1.3, "r²SCAN": 10.82, "LDA": 8.826, "PBE0": 10.77, "ωB97M-V": 10.98, "Hartree–Fock": 14.3, "MP2": 10.66, "CCSD(T)": 11.05, "ZBL": 21.45, "Kr–C": 20.45, "Molière": 27.68}, {"distance_Å": 1.4, "r²SCAN": 4.605, "LDA": 2.799, "PBE0": 4.598, "ωB97M-V": 4.805, "Hartree–Fock": 7.899, "MP2": 4.684, "CCSD(T)": 4.839, "ZBL": 15.4, "Kr–C": 14.41, "Molière": 19.25}, {"distance_Å": 1.5, "r²SCAN": 0.702, "LDA": -0.966, "PBE0": 0.731, "ωB97M-V": 0.936, "Hartree–Fock": 3.811, "MP2": 1.121, "CCSD(T)": 0.953, "ZBL": 11.2, "Kr–C": 10.23, "Molière": 13.46}, {"distance_Å": 1.6, "r²SCAN": -1.609, "LDA": -3.18, "PBE0": -1.549, "ωB97M-V": -1.339, "Hartree–Fock": 1.285, "MP2": -0.86, "CCSD(T)": -1.34, "ZBL": 8.238, "Kr–C": 7.31, "Molière": 9.45}, {"distance_Å": 1.8, "r²SCAN": -3.392, "LDA": -4.842, "PBE0": -3.274, "ωB97M-V": -3.049, "Hartree–Fock": -1.02, "MP2": -2.404, "CCSD(T)": -3.089, "ZBL": 4.607, "Kr–C": 3.785, "Molière": 4.712}], "closest_approach": {"about": "The turning point of a head-on collision with that energy in the centre-of-mass frame, by interpolating each method's energies.", "values": [{"energy_eV": 1, "distance_Å": {"r²SCAN": 1.49, "LDA": 1.442, "PBE0": 1.491, "ωB97M-V": 1.498, "Hartree–Fock": 1.615, "MP2": 1.505, "CCSD(T)": 1.498, "ZBL": 2.394, "Kr–C": 2.218, "Molière": 2.258}, "formulas'_errors_in_%_of_r²SCAN's_distance": {"ZBL": 60.7, "Kr–C": 48.8, "Molière": 51.5}, "of_the_methods_but_Hartree–Fock": {"spread_in_%_of_r²SCAN's_distance": 4.2, "against_ZBL": "all stop the atoms closer together"}}, {"energy_eV": 3, "distance_Å": {"r²SCAN": 1.435, "LDA": 1.396, "PBE0": 1.436, "ωB97M-V": 1.441, "Hartree–Fock": 1.527, "MP2": 1.441, "CCSD(T)": 1.441, "ZBL": 1.957, "Kr–C": 1.872, "Molière": 1.932}, "formulas'_errors_in_%_of_r²SCAN's_distance": {"ZBL": 36.3, "Kr–C": 30.4, "Molière": 34.6}, "of_the_methods_but_Hartree–Fock": {"spread_in_%_of_r²SCAN's_distance": 3.2, "against_ZBL": "all stop the atoms closer together"}}, {"energy_eV": 10, "distance_Å": {"r²SCAN": 1.311, "LDA": 1.285, "PBE0": 1.31, "ωB97M-V": 1.313, "Hartree–Fock": 1.362, "MP2": 1.309, "CCSD(T)": 1.314, "ZBL": 1.536, "Kr–C": 1.507, "Molière": 1.584}, "formulas'_errors_in_%_of_r²SCAN's_distance": {"ZBL": 17.2, "Kr–C": 14.9, "Molière": 20.8}, "of_the_methods_but_Hartree–Fock": {"spread_in_%_of_r²SCAN's_distance": 2.2, "against_ZBL": "all stop the atoms closer together"}}, {"energy_eV": 30, "distance_Å": {"r²SCAN": 1.127, "LDA": 1.112, "PBE0": 1.127, "ωB97M-V": 1.128, "Hartree–Fock": 1.153, "MP2": 1.125, "CCSD(T)": 1.129, "ZBL": 1.203, "Kr–C": 1.193, "Molière": 1.278}, "formulas'_errors_in_%_of_r²SCAN's_distance": {"ZBL": 6.7, "Kr–C": 5.9, "Molière": 13.4}, "of_the_methods_but_Hartree–Fock": {"spread_in_%_of_r²SCAN's_distance": 1.5, "against_ZBL": "all stop the atoms closer together"}}, {"energy_eV": 100, "distance_Å": {"r²SCAN": 0.868, "LDA": 0.861, "PBE0": 0.867, "ωB97M-V": 0.868, "Hartree–Fock": 0.877, "MP2": 0.867, "CCSD(T)": 0.869, "ZBL": 0.886, "Kr–C": 0.883, "Molière": 0.961}, "formulas'_errors_in_%_of_r²SCAN's_distance": {"ZBL": 2.1, "Kr–C": 1.8, "Molière": 10.7}, "of_the_methods_but_Hartree–Fock": {"spread_in_%_of_r²SCAN's_distance": 0.9, "against_ZBL": "all stop the atoms closer together"}}, {"energy_eV": 300, "distance_Å": {"r²SCAN": 0.642, "LDA": 0.639, "PBE0": 0.642, "ωB97M-V": 0.642, "Hartree–Fock": 0.644, "MP2": 0.642, "CCSD(T)": 0.642, "ZBL": 0.641, "Kr–C": 0.641, "Molière": 0.694}, "formulas'_errors_in_%_of_r²SCAN's_distance": {"ZBL": -0.1, "Kr–C": -0.2, "Molière": 8.1}, "of_the_methods_but_Hartree–Fock": {"spread_in_%_of_r²SCAN's_distance": 0.5, "against_ZBL": "they disagree on the sign"}}, {"energy_eV": 1000, "distance_Å": {"r²SCAN": 0.4298, "LDA": 0.4287, "PBE0": 0.4297, "ωB97M-V": 0.4299, "Hartree–Fock": 0.4306, "MP2": 0.4299, "CCSD(T)": 0.4299, "ZBL": 0.4243, "Kr–C": 0.4246, "Molière": 0.443}, "formulas'_errors_in_%_of_r²SCAN's_distance": {"ZBL": -1.3, "Kr–C": -1.2, "Molière": 3.1}, "of_the_methods_but_Hartree–Fock": {"spread_in_%_of_r²SCAN's_distance": 0.3, "against_ZBL": "all stop the atoms farther apart"}}, {"energy_eV": 3000, "distance_Å": {"r²SCAN": 0.273, "LDA": 0.2726, "PBE0": 0.2729, "ωB97M-V": 0.273, "Hartree–Fock": 0.2733, "MP2": 0.273, "CCSD(T)": 0.2731, "ZBL": 0.2725, "Kr–C": 0.271, "Molière": 0.2706}, "formulas'_errors_in_%_of_r²SCAN's_distance": {"ZBL": -0.2, "Kr–C": -0.7, "Molière": -0.9}, "of_the_methods_but_Hartree–Fock": {"spread_in_%_of_r²SCAN's_distance": 0.2, "against_ZBL": "all stop the atoms farther apart"}}]}, "momentum_transfer_cross_section": {"about": "The classical scattering integral of 1 − cos θ over the impact area, at that energy in the centre-of-mass frame, by our own quadrature. A calculated curve counts only where it's positive, so the pair's attraction is left out. The nuclear stopping is the energy that the moving atom loses to one at rest, integrated over the impact area, and so is that area times half its loss in a head-on collision. It's for the elements' mean masses, and leaves out electronic stopping.", "values": [{"energy_eV": 100, "area_Å²": {"r²SCAN": 2.87, "LDA": 2.82, "PBE0": 2.87, "ωB97M-V": 2.87, "Hartree–Fock": 2.94, "MP2": 2.86, "CCSD(T)": 2.87, "ZBL": 3.0, "Kr–C": 2.98, "Molière": 3.49}, "formulas'_errors_in_%_of_r²SCAN's_area": {"ZBL": 4.4, "Kr–C": 3.7, "Molière": 21.7}, "nuclear_stopping": {"C on Sb": {"energy_in_the_laboratory_eV": 110, "eV_Å²": {"r²SCAN": 51.5, "ZBL": 53.8}}, "Sb on C": {"energy_in_the_laboratory_eV": 1114, "eV_Å²": {"r²SCAN": 522.0, "ZBL": 545.0}}}}, {"energy_eV": 300, "area_Å²": {"r²SCAN": 1.62, "LDA": 1.61, "PBE0": 1.62, "ωB97M-V": 1.62, "Hartree–Fock": 1.64, "MP2": 1.62, "CCSD(T)": 1.62, "ZBL": 1.63, "Kr–C": 1.63, "Molière": 1.93}, "formulas'_errors_in_%_of_r²SCAN's_area": {"ZBL": 0.5, "Kr–C": 0.3, "Molière": 18.9}, "nuclear_stopping": {"C on Sb": {"energy_in_the_laboratory_eV": 330, "eV_Å²": {"r²SCAN": 87.4, "ZBL": 87.8}}, "Sb on C": {"energy_in_the_laboratory_eV": 3341, "eV_Å²": {"r²SCAN": 886.0, "ZBL": 890.0}}}}, {"energy_eV": 1000, "area_Å²": {"r²SCAN": 0.775, "LDA": 0.771, "PBE0": 0.775, "ωB97M-V": 0.775, "Hartree–Fock": 0.778, "MP2": 0.775, "CCSD(T)": 0.776, "ZBL": 0.752, "Kr–C": 0.754, "Molière": 0.855}, "formulas'_errors_in_%_of_r²SCAN's_area": {"ZBL": -2.9, "Kr–C": -2.7, "Molière": 10.3}, "nuclear_stopping": {"C on Sb": {"energy_in_the_laboratory_eV": 1099, "eV_Å²": {"r²SCAN": 139.0, "ZBL": 135.0}}, "Sb on C": {"energy_in_the_laboratory_eV": 11137, "eV_Å²": {"r²SCAN": 1410.0, "ZBL": 1370.0}}}}, {"energy_eV": 3000, "area_Å²": {"r²SCAN": 0.335, "LDA": 0.334, "PBE0": 0.335, "ωB97M-V": 0.336, "Hartree–Fock": 0.336, "MP2": 0.336, "CCSD(T)": 0.336, "ZBL": 0.331, "Kr–C": 0.33, "Molière": 0.345}, "formulas'_errors_in_%_of_r²SCAN's_area": {"ZBL": -1.3, "Kr–C": -1.6, "Molière": 2.7}, "nuclear_stopping": {"C on Sb": {"energy_in_the_laboratory_eV": 3296, "eV_Å²": {"r²SCAN": 181.0, "ZBL": 178.0}}, "Sb on C": {"energy_in_the_laboratory_eV": 33412, "eV_Å²": {"r²SCAN": 1830.0, "ZBL": 1810.0}}}}]}, "electronic_states": {"about": "In r²SCAN. The screening is the energy as a share of the bare nuclei's repulsion. The spin is the excess of electrons with one spin over those with the other, or 2S. Where S² is well over S(S + 1), the determinant mixes several spin states, and its spin needn't be the true ground state's. Other methods' spins are given where their lowest configuration's differs. A dipole is positive if the second atom's end is. The next configuration's energy is over the lowest's, and is given only where one that was run lies within 1 eV. It has to differ in its numbers of σ, π, δ or φ electrons, or of doubly filled orbitals.", "values": [{"distance_Å": 0.15, "screening": 0.342, "electrons": "24 σ, 25 π, 8 δ", "spin": 1, "S²": 0.75, "highest_filled_level_eV": -0.82, "dipole_D": -1.29, "starts_tried": 7}, {"distance_Å": 0.2, "screening": 0.267, "electrons": "24 σ, 25 π, 8 δ", "spin": 1, "S²": 0.75, "highest_filled_level_eV": -3.35, "dipole_D": -0.82, "starts_tried": 6}, {"distance_Å": 0.25, "screening": 0.208, "electrons": "24 σ, 25 π, 8 δ", "spin": 1, "S²": 0.76, "highest_filled_level_eV": -3.88, "dipole_D": -0.94, "starts_tried": 6}, {"distance_Å": 0.3, "screening": 0.164, "electrons": "24 σ, 25 π, 8 δ", "spin": 1, "S²": 0.76, "highest_filled_level_eV": -3.64, "dipole_D": -1.27, "starts_tried": 6}, {"distance_Å": 0.35, "screening": 0.132, "electrons": "24 σ, 25 π, 8 δ", "spin": 1, "S²": 0.76, "highest_filled_level_eV": -2.8, "dipole_D": -1.93, "starts_tried": 6}, {"distance_Å": 0.4, "screening": 0.109, "electrons": "24 σ, 25 π, 8 δ", "spin": 1, "S²": 0.75, "highest_filled_level_eV": -1.37, "dipole_D": -3.03, "next_configuration_eV": 0.56, "starts_tried": 8}, {"distance_Å": 0.45, "screening": 0.0906, "electrons": "25 σ, 24 π, 8 δ", "spin": 1, "S²": 0.75, "highest_filled_level_eV": -2.94, "dipole_D": 3.37, "starts_tried": 6}, {"distance_Å": 0.5, "screening": 0.0751, "electrons": "25 σ, 24 π, 8 δ", "spin": 1, "S²": 0.75, "highest_filled_level_eV": -2.91, "dipole_D": 3.02, "starts_tried": 6}, {"distance_Å": 0.6, "screening": 0.0512, "electrons": "25 σ, 24 π, 8 δ", "spin": 1, "S²": 0.75, "highest_filled_level_eV": -2.44, "dipole_D": 3.04, "starts_tried": 8}, {"distance_Å": 0.7, "screening": 0.0352, "electrons": "25 σ, 24 π, 8 δ", "spin": 1, "S²": 0.75, "highest_filled_level_eV": -2.03, "dipole_D": 2.76, "next_configuration_eV": 0.12, "starts_tried": 8}, {"distance_Å": 0.8, "screening": 0.0247, "electrons": "24 σ, 25 π, 8 δ", "spin": 1, "S²": 0.75, "highest_filled_level_eV": -1.63, "dipole_D": -1.68, "next_configuration_eV": 0.3, "starts_tried": 8}, {"distance_Å": 0.9, "screening": 0.0177, "electrons": "25 σ, 24 π, 8 δ", "spin": 1, "S²": 0.75, "highest_filled_level_eV": -2.01, "dipole_D": -1.41, "next_configuration_eV": 0.09, "starts_tried": 8}, {"distance_Å": 1.0, "screening": 0.0125, "electrons": "25 σ, 24 π, 8 δ", "spin": 1, "S²": 0.76, "highest_filled_level_eV": -2.74, "dipole_D": 0.19, "next_configuration_eV": 0.92, "starts_tried": 6}, {"distance_Å": 1.1, "screening": 0.00859, "electrons": "25 σ, 24 π, 8 δ", "spin": 1, "S²": 0.76, "highest_filled_level_eV": -3.8, "dipole_D": 1.03, "starts_tried": 6}, {"distance_Å": 1.2, "screening": 0.00553, "electrons": "25 σ, 24 π, 8 δ", "spin": 1, "S²": 0.76, "highest_filled_level_eV": -4.87, "dipole_D": 1.34, "starts_tried": 15}, {"distance_Å": 1.3, "screening": 0.00319, "electrons": "25 σ, 24 π, 8 δ", "spin": 1, "S²": 0.76, "highest_filled_level_eV": -5.74, "dipole_D": 1.46, "starts_tried": 13}, {"distance_Å": 1.4, "screening": 0.00146, "electrons": "25 σ, 24 π, 8 δ", "spin": 1, "S²": 0.77, "highest_filled_level_eV": -6.36, "dipole_D": 1.58, "starts_tried": 13}, {"distance_Å": 1.5, "screening": 0.000239, "electrons": "25 σ, 24 π, 8 δ", "spin": 1, "S²": 0.78, "highest_filled_level_eV": -6.8, "dipole_D": 1.7, "starts_tried": 14}, {"distance_Å": 1.6, "screening": -0.000584, "electrons": "25 σ, 24 π, 8 δ", "spin": 1, "S²": 0.79, "highest_filled_level_eV": -6.92, "dipole_D": 1.82, "starts_tried": 14}, {"distance_Å": 1.8, "screening": -0.00139, "electrons": "25 σ, 24 π, 8 δ", "spin": 1, "S²": 0.91, "highest_filled_level_eV": -6.45, "dipole_D": 1.96, "next_configuration_eV": 0.97, "starts_tried": 18}]}, "convergence_with_the_basis": [{"distance_Å": 0.25, "r²SCAN_eV": {"double_zeta": 3672.1, "triple_zeta": 3662.7, "quadruple_zeta": 3661.6}, "triple_over_quadruple_in_%": 0.0}, {"distance_Å": 0.6, "r²SCAN_eV": {"double_zeta": 380.5, "triple_zeta": 375.8, "quadruple_zeta": 375.2}, "triple_over_quadruple_in_%": 0.2}, {"distance_Å": 1.1, "r²SCAN_eV": {"double_zeta": 35.17, "triple_zeta": 34.41, "quadruple_zeta": 34.3}, "triple_over_quadruple_in_%": 0.3}, {"distance_Å": 1.4, "r²SCAN_eV": {"double_zeta": 4.808, "triple_zeta": 4.605, "quadruple_zeta": 4.572}, "triple_over_quadruple_in_%": 0.7}], "against_VASP": {"about": "How close VASP's PAW files can come. These are other runs than those above: r²SCAN without spin and with Fermi smearing of 0.3 eV, for the pair and its atoms, so that both codes treat spin and occupations alike. The values are free energies. VASP had its PBE-made files, a cubic box of 11 Å and the stated cutoff. Its error is against PySCF with all electrons, and includes those of its frozen cores, its overlapping spheres, its cutoff and its box, and that of PySCF's basis. The box's reached 3.5% in tests with Cs, at 3 eV. VASP's error is given as a percentage only where the all-electron repulsion is over 3 eV. A null is a run that didn't converge or finish, as VASP's may not where its spheres overlap far.", "values": [{"distance_Å": 0.7, "all_electrons_eV": 219.5, "VASP_eV": {"C and Sb at 400 eV": 140.1, "C_h_GW and Sb_sv_GW at 900 eV": 202.4}, "error_in_%": {"C and Sb at 400 eV": -36.2, "C_h_GW and Sb_sv_GW at 900 eV": -7.8}}, {"distance_Å": 0.8, "all_electrons_eV": 134.1, "VASP_eV": {"C and Sb at 400 eV": 100.0, "C_h_GW and Sb_sv_GW at 900 eV": 127.7}, "error_in_%": {"C and Sb at 400 eV": -25.4, "C_h_GW and Sb_sv_GW at 900 eV": -4.7}}, {"distance_Å": 0.9, "all_electrons_eV": 84.36, "VASP_eV": {"C and Sb at 400 eV": 70.79, "C_h_GW and Sb_sv_GW at 900 eV": 82.88}, "error_in_%": {"C and Sb at 400 eV": -16.1, "C_h_GW and Sb_sv_GW at 900 eV": -1.8}}, {"distance_Å": 1.0, "all_electrons_eV": 53.35, "VASP_eV": {"C and Sb at 400 eV": 48.65, "C_h_GW and Sb_sv_GW at 900 eV": 53.27}, "error_in_%": {"C and Sb at 400 eV": -8.8, "C_h_GW and Sb_sv_GW at 900 eV": -0.2}}, {"distance_Å": 1.1, "all_electrons_eV": 32.71, "VASP_eV": {"C and Sb at 400 eV": 31.72, "C_h_GW and Sb_sv_GW at 900 eV": 32.79}, "error_in_%": {"C and Sb at 400 eV": -3.0, "C_h_GW and Sb_sv_GW at 900 eV": 0.3}}, {"distance_Å": 1.2, "all_electrons_eV": 18.7, "VASP_eV": {"C and Sb at 400 eV": 19.02, "C_h_GW and Sb_sv_GW at 900 eV": 18.7}, "error_in_%": {"C and Sb at 400 eV": 1.7, "C_h_GW and Sb_sv_GW at 900 eV": 0.0}}, {"distance_Å": 1.3, "all_electrons_eV": 9.277, "VASP_eV": {"C and Sb at 400 eV": 9.899, "C_h_GW and Sb_sv_GW at 900 eV": 9.245}, "error_in_%": {"C and Sb at 400 eV": 6.7, "C_h_GW and Sb_sv_GW at 900 eV": -0.3}}, {"distance_Å": 1.4, "all_electrons_eV": 3.114, "VASP_eV": {"C and Sb at 400 eV": 3.661, "C_h_GW and Sb_sv_GW at 900 eV": 3.079}, "error_in_%": {"C and Sb at 400 eV": 17.6, "C_h_GW and Sb_sv_GW at 900 eV": -1.1}}, {"distance_Å": 1.5, "all_electrons_eV": -0.767, "VASP_eV": {"C and Sb at 400 eV": -0.384, "C_h_GW and Sb_sv_GW at 900 eV": -0.794}}, {"distance_Å": 1.6, "all_electrons_eV": -3.088, "VASP_eV": {"C and Sb at 400 eV": -2.853, "C_h_GW and Sb_sv_GW at 900 eV": -3.108}}, {"distance_Å": 1.8, "all_electrons_eV": -5.025, "VASP_eV": {"C and Sb at 400 eV": -4.955, "C_h_GW and Sb_sv_GW at 900 eV": -5.035}}, {"distance_Å": 2.0, "all_electrons_eV": -5.213, "VASP_eV": {"C and Sb at 400 eV": -5.196, "C_h_GW and Sb_sv_GW at 900 eV": -5.219}}]}, "notes_on_the_results": {"doubts": ["At 0.15 Å the outermost electron's level is bound by under 1 eV, if at all, so the basis may hold it too tightly."]}, "run_times": ["a free atom's levels in PySCF, in r²SCAN and then Hartree–Fock, to choose its frozen core, 2 runs (1 atoms): 2 to 17 s each on 16 vCPUs (AMD EPYC).", "all-electron runs of a free atom in PySCF: a search of its configurations in r²SCAN, and then LDA, PBE0, ωB97M-V, Hartree–Fock, MP2 and CCSD(T), 2 runs (1 atoms): 6 to 54 s each on 16 vCPUs (AMD EPYC).", "all-electron runs of the pair at each distance in PySCF: a search of its configurations in r²SCAN, and then LDA, PBE0, ωB97M-V, Hartree–Fock, MP2 and CCSD(T) (2 atoms): 1,038 s on 32 vCPUs (AMD EPYC).", "a search of the pair's configurations, in all-electron Hartree–Fock in PySCF (2 atoms): 227 s on 16 vCPUs (AMD EPYC).", "all-electron r²SCAN single points without spin in PySCF, of the pair and its atoms (2 atoms): 69 s on 16 vCPUs (Intel Xeon)."]}